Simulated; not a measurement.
{"formula": "Mg2SnVO6", "space_group": "P1", "property": "phonon spectrum", "method": {"name": "harmonic phonons by finite displacements in r²SCAN+U", "program": "The DFT code for the forces and phonopy 4.13 for the interpolation, with our own scripts for the force constants and sums", "known_error": "In our tests of r²SCAN on magnetic insulators, mostly with a U, the highest optical frequency at Γ, without any longitudinal shift, was typically 1% from the measured one and at worst 35% (17 crystals), and the entropy, which lacks the spins' part, up to 22% too low (4)."}, "notes": ["The force constants are from frozen waves at 8 distinct wavevectors, on a superlattice that is at least 10 Å across.", "The LO–TO splitting is from Born charges and ε∞ found by perturbation theory with PBEsol+U, on the crystal as relaxed in PBEsol+U, with a U of 2.4 eV on V, so the longitudinal modes and the highest frequency are less sure than the rest.", "The optical frequencies at Γ are without the shift of the longitudinal modes.", "The sums over the modes are given whether or not the crystal survives to each temperature, and leave out anharmonicity, thermal expansion and the spins' part.", "An instability between the calculated wavevectors could be missed, as could a weak one to a uniform strain.", "The Debye temperature is that of a Debye spectrum with the same mean frequency, and can lie far from the usual one, which rests on the sound waves.", "The dispersion's lines are in the reciprocal axes of the conventional cell, and run from Γ up to the wave that doubles the primitive cell. A point with * is interpolated, which is least sure for the lowest branches, and can make a real mode imaginary. At ζ = 0 the longitudinal modes have their shift for that direction.", "Wavevectors q are in the reciprocal axes of the conventional cell.", "The values leave out spin–orbit coupling.", "The remaining notes are on the crystal's structure and ground state.", "r²SCAN+U can choose the wrong magnetic order, or give one to a crystal that really has none.", "A U can give moments to a compound with one d electron that really has none, as it does the metal SrVO₃, and VO₂, whose ions really pair."], "values": {"has_imaginary_modes": false, "highest_frequency_cm-1": 783, "optical_frequencies_at_gamma_cm-1": [205, 233, 248, 267, 268, 282, 304, 313, 314, 318, 327, 360, 388, 400, 404, 426, 434, 460, 462, 488, 519, 540, 544, 589, 636, 643, 735], "highest_longitudinal_frequency_at_gamma_cm-1": 783, "frequencies_at_zone_boundary_cm-1": {"q = (0, 1/2, 1/2)": [122, 139, 153, 197, 207, 247, 257, 268, 274, 282, 287, 306, 335, 353, 370, 379, 399, 417, 428, 444, 490, 498, 516, 519, 558, 570, 620, 637, 703, 733], "q = (1/2, 0, 1/2)": [124, 135, 148, 197, 214, 248, 263, 267, 276, 279, 316, 327, 338, 350, 371, 388, 399, 430, 436, 442, 466, 478, 513, 540, 559, 577, 606, 641, 700, 755], "q = (1/2, 1/2, 1/2)": [124, 145, 151, 179, 191, 226, 258, 282, 288, 313, 325, 332, 335, 348, 364, 380, 383, 402, 408, 449, 461, 486, 499, 508, 544, 573, 615, 644, 726, 765], "q = (1/2, 1/2, 0)": [126, 128, 155, 188, 207, 247, 264, 266, 278, 289, 299, 312, 334, 336, 366, 378, 397, 412, 443, 460, 469, 491, 499, 538, 567, 583, 613, 631, 706, 736], "q = (0, 0, 1/2)": [129, 135, 166, 179, 181, 233, 253, 290, 294, 300, 323, 332, 352, 359, 374, 381, 389, 411, 421, 437, 455, 480, 503, 530, 546, 560, 630, 637, 731, 752], "q = (1/2, 0, 0)": [130, 140, 157, 174, 190, 233, 263, 273, 295, 305, 319, 322, 345, 349, 352, 380, 386, 407, 417, 439, 467, 476, 498, 524, 548, 580, 614, 640, 724, 761], "q = (0, 1/2, 0)": [131, 140, 153, 172, 198, 223, 266, 280, 298, 304, 313, 334, 338, 348, 351, 374, 393, 412, 419, 443, 465, 484, 503, 528, 540, 596, 612, 640, 724, 738]}, "dispersion_cm-1": {"(ζ, 0, 0)": {"ζ = 0": [0, 0, 0, 206, 243, 248, 268, 275, 297, 306, 315, 318, 319, 331, 362, 392, 400, 406, 430, 442, 462, 488, 501, 539, 542, 589, 612, 639, 719, 756], "ζ = 1/4*": [79, 88, 141, 190, 222, 229, 260, 274, 282, 305, 311, 319, 334, 349, 371, 390, 396, 403, 422, 442, 459, 480, 496, 531, 558, 575, 618, 636, 722, 759], "ζ = 1/2": [130, 140, 157, 174, 190, 233, 263, 273, 295, 305, 319, 322, 345, 349, 352, 380, 386, 407, 417, 439, 467, 476, 498, 524, 548, 580, 614, 640, 724, 761]}, "(0, ζ, 0)": {"ζ = 0": [0, 0, 0, 208, 238, 255, 267, 269, 292, 304, 315, 315, 323, 334, 360, 392, 402, 410, 428, 452, 462, 473, 518, 535, 540, 586, 609, 643, 720, 737], "ζ = 1/4*": [81, 84, 139, 186, 220, 233, 257, 279, 287, 302, 314, 324, 336, 343, 368, 386, 394, 402, 427, 445, 466, 476, 509, 534, 544, 585, 615, 640, 722, 738], "ζ = 1/2": [131, 140, 153, 172, 198, 223, 266, 280, 298, 304, 313, 334, 338, 348, 351, 374, 393, 412, 419, 443, 465, 484, 503, 528, 540, 596, 612, 640, 724, 738]}, "(0, 0, ζ)": {"ζ = 0": [0, 0, 0, 212, 236, 248, 268, 280, 294, 305, 314, 317, 324, 356, 386, 392, 401, 411, 430, 446, 460, 476, 489, 529, 541, 553, 635, 643, 723, 742], "ζ = 1/4*": [79, 84, 133, 206, 214, 219, 254, 282, 290, 310, 321, 331, 344, 359, 369, 387, 397, 409, 427, 443, 456, 484, 492, 526, 545, 559, 628, 644, 727, 747], "ζ = 1/2": [129, 135, 166, 179, 181, 233, 253, 290, 294, 300, 323, 332, 352, 359, 374, 381, 389, 411, 421, 437, 455, 480, 503, 530, 546, 560, 630, 637, 731, 752]}}, "density_of_states": {"bin_width_cm-1": 40, "percent_of_modes": [0, 1, 2, 7, 4, 6, 7, 10, 9, 9, 7, 8, 6, 6, 3, 6, 1, 2, 4, 0]}, "mean_frequency_cm-1": 390, "mean_frequency_by_element_cm-1": {"Mg": 332, "Sn": 208, "V": 318, "O": 452}, "debye_temperature_of_the_mean_frequency_K": 749, "widest_gap_cm-1": 54, "branch_groups": [{"branches": 28, "range_cm-1": [0, 646], "kinetic_energy_percent": {"O": 58, "Mg": 21, "Sn": 11, "V": 10}}, {"branches": 2, "range_cm-1": [700, 783], "kinetic_energy_percent": {"O": 90}}], "zero_point_energy_meV_per_atom": 72.6, "vibrational_free_energy_meV_per_atom": {"50 K": 73, "100 K": 72, "200 K": 66, "298 K": 53, "600 K": -20, "1000 K": -173}, "vibrational_entropy_J_per_K_mol_atoms": {"50 K": 0.4, "100 K": 2.5, "200 K": 9.1, "298 K": 15.6, "600 K": 30.3, "1000 K": 42.4}, "isochoric_heat_capacity_J_per_K_mol_atoms": {"50 K": 1.3, "100 K": 5.5, "200 K": 13.9, "298 K": 18.4, "600 K": 23.0, "1000 K": 24.2}, "isochoric_specific_heat_at_298_K_J_per_g_K": 0.586, "mean_on_site_force_constant_N_per_m": {"Mg": 175, "Sn": 422, "V": 369, "O": 216}, "rms_displacement_along_one_axis_at_298_K_Å": {"Mg": 0.071, "Sn": 0.057, "V": 0.058, "O": 0.071}, "rms_displacement_along_one_axis_at_0_K_Å": {"Mg": 0.049, "Sn": 0.03, "V": 0.036, "O": 0.053}, "rms_displacement_by_axis_at_298_K_Å": {"Mg": {"a": 0.068, "b": 0.069, "c": 0.073}, "Sn": {"a": 0.054, "b": 0.055, "c": 0.057}, "V": {"a": 0.057, "b": 0.057, "c": 0.057}, "O": {"a": 0.068, "b": 0.069, "c": 0.072}}}, "structure": {"cell": {"a": 5.107, "b": 5.133, "c": 5.451, "alpha": 62.19, "beta": 62.4, "gamma": 60.71}, "sites": [["Mg", "1a", 0, 0, 0], ["Mg", "1a", 0.4945, 0.5075, 0.5037], ["Sn", "1a", 0.791, 0.7901, 0.6346], ["V", "1a", 0.2914, 0.2998, 0.1275], ["O", "1a", 0.088, 0.4002, 0.8375], ["O", "1a", 0.1776, 0.9257, 0.3249], ["O", "1a", 0.3938, 0.6885, 0.8293], ["O", "1a", 0.5479, 0.2015, 0.32], ["O", "1a", 0.6745, 0.0974, 0.8292], ["O", "1a", 0.9088, 0.5825, 0.3209]], "relaxed_in": "r²SCAN+U (U = 1 eV on V)", "starting_structure": "a calculated one from the Alexandria database"}, "ground_state": {"method": "r²SCAN+U", "program": "dft", "energy_above_hull_meV_per_atom": 52, "magnetic_order": "ferromagnetic"}, "notes_on_the_results": {"notes": ["The zone's boundary is listed only where a wave doubles the cell. The softest mode there has 72% of its kinetic energy on Sn and 14% on O. Sn moves furthest.", "The forces are those of its calculated ferromagnetic order at 0 K."]}, "run_times": {"this_property": ["r²SCAN+U single point, 280 runs (spin-polarised): from 15 s (10 atoms, 6×6×6 k-mesh) to 46 s (20 atoms, 108 k-points) on 16 vCPUs (AMD EPYC), summing to 2.4 h.", "PBEsol+U single point, 4 runs (10 atoms, spin-polarised): from 7 s (48 k-points, light settings) to 20 s (108 k-points) on 4 vCPUs (AMD EPYC), summing to 53 s.", "PBEsol+U search for the lowest filling of the orbitals, 2 runs (10 atoms, 3×3×3 k-mesh, spin-polarised, light settings): 8 to 26 s each on 4 vCPUs (AMD EPYC).", "PBEsol+U relaxation, 2 runs (10 atoms, spin-polarised): 17 s (108 k-points, 8 steps) and 22 s (392 k-points, 2 steps) on 16 vCPUs (AMD EPYC).", "PBEsol+U single point with band energies, 2 runs (10 atoms, 392 k-points, spin-polarised): 21 s (bands at 22 k-points) and 27 s (bands at 263 k-points) on 16 vCPUs (AMD EPYC).", "PBEsol+U DFPT permittivity and Born charges with their ground state (10 atoms, 6×6×6 k-mesh, further k-points of its own for the field's response, spin-polarised): 70 s on 16 vCPUs (AMD EPYC).", "phonopy, phonon spectrum and thermal properties from given force constants (10 atoms): 7 s on 4 vCPUs (AMD EPYC).", "phonopy, phonon density of states from given force constants (10 atoms): 4 s on 4 vCPUs (AMD EPYC).", "phonopy, phonon dispersion from given force constants (10 atoms): 2 s on 4 vCPUs (AMD EPYC).", "Together these used 39 vCPU-hours."]}}